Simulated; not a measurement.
{"formula": "MnAuCl4", "space_group": "C2/c", "property": "refractive index and optical absorption", "method": {"name": "r²SCAN+U+rVV10 by independent particles, moved to HSE06's gap, without excitons, local fields, phonons or spin–orbit coupling", "program": "dft", "known_error": "We have no test on magnets, and in our tests on 54 other crystals with direct gaps over 1.2 eV, it missed the refractive index measured below the gap by 3% on average."}, "notes": ["Spin–orbit coupling, which is left out, narrows the band gap by an estimated 0.06 eV, and may move the onsets by as much.", "HSE06 can hold up moments and open a false gap in a compound that is really a metal, as many with one d electron or a mixed valence are.", "The onsets share the error of HSE06's gap. In our tests on 44 magnetic insulators of 3d metals, HSE06 missed the measured gap, mostly an edge of absorption, by 0.7 eV on average, and was usually too wide.", "The remaining notes are on the crystal's structure and ground state.", "In our tests on five chlorides and bromides, the gap in r²SCAN with a U was up to 1.5 eV too narrow.", "r²SCAN+U+rVV10 can choose the wrong magnetic order, or give one to a crystal that really has none."], "caution": "Some of these results are doubtful; see the notes after them.", "structure": {"cell": {"a": 6.762, "b": 16.882, "c": 5.955, "beta": 95.54}, "sites": [["Mn", "4e", 0, 0.0544, 0.25], ["Au", "4e", 0, 0.6587, 0.25], ["Cl", "8f", 0.2083, 0.0485, 0.5761], ["Cl", "8f", 0.1864, 0.16, 0.0795]], "relaxed_in": "r²SCAN+U+rVV10 (U = 1.7 eV on Mn)", "starting_structure": "a calculated one from the Alexandria database"}, "values": {"refractive_index_at_long_wavelengths": 2.76, "electronic_permittivity": 7.62, "refractive_index_at_589_nm": 1.53, "refractive_index_at_589_nm_by_polarisation": {"at 42° from a": 1.1, "along b": 1.0, "at 47° from c": 2.23}, "birefringence_at_long_wavelengths": 0.666, "birefringence_at_589_nm": 1.229, "abbe_number": null, "onset_of_direct_absorption_at_1_per_μm_eV": 0.96, "onset_above_band_gap_eV": 0.0, "onset_of_direct_absorption_at_10_per_μm_eV": 0.97, "direct_absorption_at_589_nm_per_μm": 7.1, "efficiency_of_an_ideal_solar_cell_0.5_μm_thick_by_direct_absorption_percent": 31.0}, "ground_state": {"method": "r²SCAN+U+rVV10", "program": "dft", "energy_above_hull_meV_per_atom": 155, "magnetic_order": "antiferromagnetic"}, "notes_on_the_results": {"notes": ["Every transition is moved up by 0.77 eV, which makes the least direct gap 0.96 eV, as in HSE06. That is also its band gap, to within 0.02 eV.", "The transition across r²SCAN+U+rVV10's least direct gap is weak: its Kane energy 2|p|²/m is 0.06 eV, as a mean over polarisations. No transition at that point up to 3.0 eV higher has a mean Kane energy of 1 eV. But absorption is strong just above that gap, so the transition across the least direct gap doesn't describe the edge.", "The polarisations' onsets lie close together: their spread, from where one reaches 1 per μm to where all do, is 0.04 eV.", "Up to 8 eV, the mean ε₂, smoothed by 0.1 eV, has 6 peaks, of which the lowest in energy and the most prominent are 14 at 1.1 eV, 7.3 at 1.5 eV, 1.6 at 3.2 eV and 1.8 at 5.0 eV.", "Light of 589 nm lies above the direct gap, so the index there is the real part of a complex one, which we haven't tested and which can change fast with the wavelength. The mean index rises by 0.6204 from 656 to 486 nm, for an Abbe number of 0.9, which doesn't count, since the crystal absorbs at or near those wavelengths.", "Sunlight (AM1.5G) offers 50.8 mA/cm² above the band gap of 0.95 eV, of which a film 500 nm thick on a mirror, with no reflection at its front, absorbs 50.6. With only the radiative loss of a perfect absorber with that gap, a film's efficiency would be 31.0%. That is as uncertain as the absorption near the edge.", "The shift exceeds the gap that it corrects, so the strength of the absorption near the edge is uncertain. Where that absorption is strong, the index is uncertain too, even at long wavelengths. In a magnet one shift for all transitions is crude, and those within an ion's own shell, which colour many such crystals, are missing. Local fields would lower the index and the absorption most for light polarised perpendicular to its layers. In our tests on four layered semiconductors, that index less the one within the layers was 0.2 to 0.6 too high, so a large birefringence may be half the real one, and a small one many times too small or of the wrong sign. If p, d or f levels of Au form a band edge, spin–orbit coupling mixes them, which can brighten a weak or forbidden transition, though not one that parity forbids."]}, "run_times": {"this_property": ["HSE06 single point with band energies, 3 runs (24 atoms, 12 k-points, spin-polarised): from 84 s (bands at 5 k-points) to 1.7 min (bands at 10 k-points) on 32 vCPUs (Intel Xeon), summing to 4.6 min.", "PBEsol+U single point, 2 runs (24 atoms, 6 k-points, spin-polarised): 17 to 22 s each on 4 vCPUs (Intel Xeon).", "PBEsol+U search for the lowest filling of the orbitals (24 atoms, 6 k-points, spin-polarised, light settings): 27 s on 4 vCPUs (Intel Xeon).", "r²SCAN+U+rVV10 single point with independent-particle optics (24 atoms, 144 k-points, 264 bands, k·p interpolation between the k-points, spin-polarised): 8.6 min on 16 vCPUs (Intel Xeon).", "r²SCAN+U+rVV10 single point with independent-particle optics (24 atoms, 144 k-points, 1 k-point for the optics, 51 empty bands, spin-polarised): 2.5 min on 16 vCPUs (Intel Xeon).", "Together these used 5.5 vCPU-hours."]}}